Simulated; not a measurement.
{"material": "PtAl with In on 5 of 12 Al sites", "family": "alloyed compounds of solder joints and wire bonds", "design": {"compound": "PtAl", "pad_additive": "none", "pad_percent": 50, "solder_additive": "In", "solder_percent": 40}, "formula": "Pt12Al7In5", "started_from": "a structure of the plain compound from a list of calculated crystals, which a learned potential may have relaxed", "space_group_of_that_start": "P2_13", "method": "r²SCAN, at 0 K, with the cell and atoms relaxed and without spin–orbit coupling", "check_against_measurements": {"summary": "For plain compounds the change of volume passed its check against diffraction, where differences between two missed by 1.6 percentage points (root mean square, 106 crystals), or 2.1 for those of Fe and Co (19). So did an additive's effect on it in alloys without Fe or Co, missing by 0.8 in 10 series. The heat was compared with calorimetry on 52 crystals, and on 11 additions, whose effects it missed by 3.7 kJ for each mole of atoms, against a bar of 2.5, and the energy above rivals is unchecked.", "properties": {"change of volume": {"bar": "missed, with an error in an additive's effect of 1.01 percentage points in alloys with Fe or Co, the only ones that missed, against a bar of 1 and 1.7 for predicting no change", "least_change_taken_as_resolved": "2.2 percentage points"}, "heat of reaction": {"bar": "missed, with an error in a change of 11 kJ for each mole of atoms, against a bar of 8 and 27 for predicting no change", "least_change_taken_as_resolved": "11.1 kJ/mol of atoms"}}}, "warnings": "The compound is in the lowest of the ordered structures that were tried, which isn't always the one that is known, and it may form only when hot or under pressure. Most measured compounds of Cu, Ni, Fe and Co give out more heat than is calculated, so a positive heat needn't mean that one doesn't form. The rivals are the elements and a list of binary compounds, calculated in the same way, with no solid solutions or ternary compounds. Phonons aren't tested.", "volume_change_on_forming_from_the_solid_elements_percent": -9.85, "heat_of_formation_kJ_per_mole_of_atoms": -81.86, "energy_above_its_rivals_kJ_per_mole_of_atoms": 4.43, "rivals_lowest_mixture_by_shares_of_the_atoms": {"Pt3In2": 0.26, "PtAl": 0.583, "PtIn2": 0.156}, "largest_move_of_an_atom_on_relaxing_angstrom": 0.32, "largest_strain_of_the_cells_shape_percent": 2.4, "passes_the_test_of_stability": true, "test_of_stability": "On relaxing, no atom moves by over 0.6 Å and the cell's shape strains by at most 12%. The crystal also lies at most 5 kJ for each mole of atoms above its rivals, or, if the compound without additives already lies above its own rivals, at most 5 kJ more than that.", "volume_cubic_angstrom_per_atom": 16.011, "density_g_per_cm3": 13.413, "structure_before_relaxing": {"cell_angstrom": [[7.1337, 0.0, 0.0], [-3.5668, 6.1779, 0.0], [0.0, 0.0, 8.7369]], "symbols": ["Al", "Al", "Al", "Al", "Pt", "Pt", "Pt", "Pt", "Al", "In", "In", "Al", "Pt", "Pt", "Pt", "Pt", "In", "Al", "In", "In", "Pt", "Pt", "Pt", "Pt"], "fractional_positions": [[0.96011, 0.23006, 0.7183], [0.43661, 0.06339, 0.05164], [0.33333, 0.66667, 0.84508], [0.26994, 0.03989, 0.7183], [0.0408, 0.7704, 0.94813], [0.56293, 0.93707, 0.6148], [0.66667, 0.33333, 0.82227], [0.7296, 0.9592, 0.94813], [0.62678, 0.56339, 0.05164], [0.10328, 0.39672, 0.38497], [0.0, 0.0, 0.17842], [0.93661, 0.37322, 0.05164], [0.70747, 0.10373, 0.28147], [0.2296, 0.2704, 0.94813], [0.33333, 0.66667, 0.1556], [0.39627, 0.29253, 0.28147], [0.29345, 0.89672, 0.38497], [0.76994, 0.73006, 0.7183], [0.66667, 0.33333, 0.51175], [0.60328, 0.70655, 0.38497], [0.37413, 0.43707, 0.6148], [0.89627, 0.60373, 0.28147], [0.0, 0.0, 0.48893], [0.06293, 0.62587, 0.6148]]}, "structure_after_relaxing": {"cell_angstrom": [[7.0452, -0.0, -0.0], [-3.5226, 6.1013, 0.0], [-0.0, -0.0, 8.9398]], "symbols": ["Al", "Al", "Al", "Al", "Pt", "Pt", "Pt", "Pt", "Al", "In", "In", "Al", "Pt", "Pt", "Pt", "Pt", "In", "Al", "In", "In", "Pt", "Pt", "Pt", "Pt"], "fractional_positions": [[0.95698, 0.22875, 0.73059], [0.43471, 0.06174, 0.03828], [0.33333, 0.66667, 0.84849], [0.27177, 0.04302, 0.73059], [0.04279, 0.76512, 0.94289], [0.56228, 0.93123, 0.6386], [0.66667, 0.33333, 0.82453], [0.72233, 0.95721, 0.94289], [0.62703, 0.56529, 0.03828], [0.10778, 0.38857, 0.39056], [-0.0, -0.0, 0.17753], [0.93826, 0.37297, 0.03828], [0.68817, 0.1064, 0.25363], [0.23488, 0.27767, 0.94289], [0.33333, 0.66667, 0.13368], [0.41824, 0.31183, 0.25363], [0.28079, 0.89222, 0.39056], [0.77125, 0.72823, 0.73059], [0.66667, 0.33333, 0.50697], [0.61143, 0.71921, 0.39056], [0.36894, 0.43772, 0.6386], [0.8936, 0.58176, 0.25363], [-0.0, -0.0, 0.52512], [0.06877, 0.63106, 0.6386]]}, "additives_sites": "One ordered arrangement, the lowest that the learned potential PET-MAD found on relaxing candidates. It also gave the starting volume.", "unused_percentage": "Where the design's additive is \"none\", nothing is added, and the percentage beside it has no effect.", "run_times": ["search of arrangements with the learned potential PET-MAD (24 atoms): 108 s on 16 vCPUs (Intel Xeon).", "r²SCAN relaxation of the cell, 2 runs (24 atoms): 241 to 266 s each on 16 vCPUs (Intel Xeon).", "r²SCAN bands in the DFT code (24 atoms): 77 s on 16 vCPUs (Intel Xeon)."]}